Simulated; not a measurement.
{"formula": "LiAg3Np2S6", "space_group": "C2/m", "property": "refractive index and optical absorption", "method": {"name": "r²SCAN by independent particles, moved to HSE06's gap, without excitons, local fields, phonons or spin–orbit coupling", "program": "dft", "known_error": "We have no test on magnets, and in our tests on 54 other crystals with direct gaps over 1.2 eV, it missed the refractive index measured below the gap by 3% on average."}, "notes": ["Spin–orbit coupling, which is left out, splits a partly filled f shell, and may change the gap and this spectrum markedly.", "The onsets share the error of HSE06's gap. We have no test on such magnets, and in our tests on four magnetic dioxides of actinides HSE06 missed the measured gap by 0.3 eV on average.", "The remaining notes are on the crystal's structure and ground state.", "A partly filled 5f shell has several states in r²SCAN, and a calculation can end in one that is up to 0.1 eV per atom above the lowest, with another gap and another ranking of the magnetic orders.", "The ground state's moments on neptunium are the spins alone, without the orbital moments that spin–orbit coupling brings. The real moments on neptunium, and their order, may be quite different, or they may vanish.", "r²SCAN puts the filled 5f levels of neptunium too high and the empty ones too low, so the real gap may be much wider than r²SCAN's.", "The ground state's two gaps alone don't show whether spin–orbit coupling has inverted the bands.", "With spin–orbit coupling a gap in r²SCAN is usually too narrow, unless the bands are inverted, so it needn't be nearer the real one than the gap without.", "r²SCAN can choose the wrong magnetic order, or give one to a crystal that really has none."], "caution": "Some of these results are doubtful; see the notes after them.", "structure": {"cell": {"a": 16.087, "b": 4.063, "c": 7.809, "beta": 100.39}, "sites": [["Li", "2a", 0, 0, 0], ["Ag", "2c", 0, 0, 0.5], ["Ag", "4i", 0.3326, 0, 0.1597], ["Np", "4i", 0.3428, 0, 0.6793], ["S", "4i", 0.168, 0, 0.095], ["S", "4i", 0.1699, 0, 0.563], ["S", "4i", 0.4952, 0, 0.2444]], "relaxed_in": "r²SCAN", "starting_structure": "a calculated one from the Alexandria database"}, "values": {"refractive_index_at_long_wavelengths": 2.85, "electronic_permittivity": 8.15, "refractive_index_at_589_nm": 3.15, "refractive_index_at_589_nm_by_polarisation": {"at 15° from c": 2.83, "along b": 3.17, "at 25° from a": 3.43}, "birefringence_at_long_wavelengths": 0.283, "birefringence_at_589_nm": 0.604, "abbe_number": null, "onset_of_direct_absorption_at_1_per_μm_eV": 1.6, "onset_above_band_gap_eV": 0.04, "onset_of_direct_absorption_at_10_per_μm_eV": 1.87, "direct_absorption_at_589_nm_per_μm": 11, "efficiency_of_an_ideal_solar_cell_0.5_μm_thick_by_direct_absorption_percent": 29.4}, "ground_state": {"method": "r²SCAN", "program": "dft", "energy_above_hull_meV_per_atom": 42, "magnetic_order": "antiferromagnetic"}, "notes_on_the_results": {"notes": ["Every transition is moved up by 0.84 eV, which makes the least direct gap 1.57 eV, as in HSE06. That is also its band gap.", "The transition across r²SCAN's least direct gap is weak: its Kane energy 2|p|²/m is 0.03 eV, as a mean over polarisations. That is summed over the 2 transitions within about 0.03 eV of the lowest. No transition at that point up to 3.0 eV higher has a mean Kane energy of 1 eV.", "Some polarisation reaches 1 per μm at 1.57 eV, and at 1.77 eV all of them do, a spread of 0.20 eV. The first polarisation lies at 25° from c and the last at 41° from c, 66° apart.", "Up to 9 eV, the mean ε₂, smoothed by 0.1 eV, has peaks of 5.5 at 2.7 eV and 8.1 at 7.2 eV.", "Light of 589 nm lies above the direct gap, so the index there is the real part of a complex one, which we haven't tested and which can change fast with the wavelength. The mean index doesn't rise from 656 nm to 486, where it is 3.34 and 3.16, so it has no Abbe number.", "Sunlight (AM1.5G) offers 26.6 mA/cm² above the band gap of 1.57 eV, of which a film 500 nm thick on a mirror, with no reflection at its front, absorbs 25.2. With only the radiative loss of a perfect absorber with that gap, a film's efficiency would be 29.4%. That is as uncertain as the absorption near the edge.", "The shift exceeds the gap that it corrects, so the strength of the absorption near the edge is uncertain. Where that absorption is strong, the index is uncertain too, even at long wavelengths. In a magnet one shift for all transitions is crude, and those within an ion's own shell, which colour many such crystals, are missing. With Np, spin–orbit coupling could lower the edge by anything from almost nothing to about 1.2 eV, and no value from this spectrum is corrected for that. If p, d or f levels of Np form a band edge, spin–orbit coupling mixes them, which can brighten a weak or forbidden transition, though not one that parity forbids, and can shrink the spread between polarisations. r²SCAN misplaces the f levels of Np, so the transitions from or to them are unreliable."]}, "run_times": {"this_property": ["HSE06 single point with band energies, 2 runs (24 atoms, 24 k-points, bands at 8 k-points, spin-polarised): 15 to 18 min each on 32 vCPUs (Intel Xeon).", "PBEsol+U single point, with its SCF unconverged (24 atoms, 5 k-points, spin-polarised): 2.0 min on 4 vCPUs (Intel Xeon).", "PBEsol+U single point, 2 runs (24 atoms, 5 k-points, spin-polarised): 35 s to 5.2 min each on 4 vCPUs (Intel Xeon).", "PBEsol+U search for the lowest filling of the orbitals (24 atoms, 5 k-points, spin-polarised, light settings): 8.0 min on 4 vCPUs (Intel Xeon).", "r²SCAN single point with independent-particle optics, with its SCF unconverged (24 atoms, 80 k-points, 144 empty bands, spin-polarised): 7.7 min on 16 vCPUs (Intel Xeon).", "r²SCAN single point with independent-particle optics (24 atoms, 80 k-points, 144 empty bands, k·p interpolation between the k-points, spin-polarised): 59 min on 32 vCPUs (Intel Xeon).", "r²SCAN single point with independent-particle optics (24 atoms, 80 k-points, 1 k-point for the optics, 82 empty bands, spin-polarised): 38 min on 16 vCPUs (Intel Xeon).", "Together these used 62 vCPU-hours."]}}